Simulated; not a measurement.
{"film": "amorphous In–Ga–Sn oxide (In:Ga:Sn = 4:1:1)", "defect": "a proton", "series": "Protons in whole cells of amorphous oxides, from film to film", "method": "Plane-wave PAW DFT in our DFT code, at the one k-point (¼, ¼, ¼) and at the film's own fixed lattice. r²SCAN found the structures, with the middle of a smooth cutoff at 330 eV in the searches and then at 540 eV. HSE06, DD-PBE0 and HISS are single points at those structures, at 510 eV. DD-PBE0 has 1/ε∞ = 0.254 of exact exchange, by the film's calculated ε∞, and HISS is a double range-separated hybrid. An even number of electrons was relaxed without spin, and then tested for a lower magnetic state in r²SCAN, but not in the hybrids. \"HSE06, relaxed\" has each structure converged again in HSE06. The search alone was at the k-point (½, ½, ½). A site is named by the metals about its O in the perfect film. The proton was relaxed from three starts on every O, and from more on the lower ones, with no anneal of the film. The hydride was relaxed in holes throughout the cell, and again about the lowest. A minimum or a hop wasn't kept if its atoms that move over 0.5 Å are 20 or more, and form a chain across the cell, and so join their own images. A glass can relax for good when it's disturbed. So at low or limiting minima the defect was undone and the film relaxed, and any gain of over 0.05 eV was added back there, and at each minimum that is nearer to that film than to the first. That test can miss a gain, so a low site may still owe some of its depth to one. It can also find a gain that a form hadn't taken, which puts that form too high. At −1, H was also searched throughout the cell as a hydroxyl beside two electrons that metals trap, mostly by drawing two metals together as the O between them made way, or by making room for a lone pair on any Sn, Sb or Ge. That search was at (¼, ¼, ¼), and passed over any form whose undoing left the glass itself lower. Each such form has its own correction for images. It had no hops, so how fast it arises is unknown. The table's energies are r²SCAN single points at 540 eV on the search's structures. An O's lowest minimum may also be one that the search for hops came upon, and the low sites were searched hardest. The cell's lowest were relaxed again at 540 eV. A formation energy has the Fermi level at the same method's conduction edge, with the atoms at rest, counts O from ½O₂ and H from ½H₂, and has Kumagai and Oba's correction for a charge's images, as the mean over the cell's converged structures at that charge. The level is the Fermi level at which the lowest forms that were found at the two charges tie, wherever they lie in the cell. It's counted from that edge, so one in the gap is negative. Lengths, charges and harmonic wavenumbers are r²SCAN's. A metal counts as bonded to O and to H within 2.65 and 2.45 Å for In, 2.35 and 2.2 Å for Ga and 2.6 and 2.35 Å for Sn. A bond to O is broken or made if it passes that by 0.15 Å on both sides.", "film's_making": "The film is modelled by 6 cubic and periodic cells of 155 atoms, with no surface and no hydrogen of their own. They're fully oxidised (In at +3, Ga at +3, Sn at +4), so no cation dopes them, and they have no carriers. A learned potential cooled each from a melt, at 30 K/ps from 1,900 to 700 K, at no pressure. Its cations began mixed at random, and cells so small can't show whether they would separate. r²SCAN relaxed the cells to zero pressure, though a cube keeps a shear stress, mostly of 1 to 2 GPa, and aged them: it put a vacancy (neutral, and +2) or a proton at each O, or a hydride beside each metal atom, relaxed, undid that and relaxed again, and kept forms that were over 0.04 eV lower with no O–O or metal–metal bond. A wider search can still find lower ones. A sputtered or ALD film isn't made so, and its structure may differ.", "known_errors": "The following tests are of the same methods in amorphous In–Ga–Zn oxides, and not in this film. In six cells of different compositions, r²SCAN's search for the proton went on with more starts at every O and about 70% more hops, which lowered the lowest site in one, by 0.06 eV. An anneal by a learned potential, of 32 ps at up to 900 K, then led to a deeper site in two, by 0.12 and 0.18 eV (9 and 15% of the long-range barrier), or in all six, by up to 0.5, if changes that span the cell count. None of those cells was of lowered density. Some of a site's depth in a hybrid may be a gain of the film's that r²SCAN lacks. The remaining tests were of defects at single sites in such films. Forms in five compositions were relaxed again in cells eight times as large, in r²SCAN at the lower cutoff and with no new search. Some bare vacancies then gave their electrons to the band, and fell by 0.4 to 1.5 eV (30% of r²SCAN's gap or more), so the small cell can hold forms that a film wouldn't. They were all three neutral ones whose filled level lay within 0.3 eV of the conduction edge, three of 13 from there to 0.7, and seven of nine at +1 within 0.6, but none of 13 deeper forms. With electrons kept at the defect, 39 levels moved by 0.05 eV (root mean square; 4% of that gap), and 81 formation energies by 0.06, but 20 others, in which more than five atoms move over 0.5 Å, by 0.18 (15%). At the same structures, 16 r²SCAN levels differed in VASP by 0.04 eV, and 40 formation energies by 0.07 (root mean squares; 3 and 5% of the gap). From each method's conduction edge, 29 levels lay on average 0.57 eV higher in r²SCAN than in the RPA with G₀W₀'s edge, and 0.40 higher in HSE06 (19 and 14% of G₀W₀'s gap). DD-PBE0's and HISS's differed from the RPA's by 2 and 5% of it (root mean squares), though their gaps are 17% wider. Those tests were made before the hydroxyl was searched at −1. With about twice the starts its energy stayed within 0.05 eV at 17 of 24 sites, fell at six, by up to 0.3 eV (about 25% of r²SCAN's gap), and rose at one, by 0.4. A site then also starts from the whole cell's other minima, which lowered about one in eight, by a median of 0.3 eV and up to 1.2. Others may be missed by as much. In cells eight times as large, 20 forms with two electrons trapped beside one H were relaxed again too. Five of the nine whose filled level lay over r²SCAN's conduction edge or within 0.3 eV of it gave them to the band, but none of 11 deeper ones. With their electrons kept, their levels moved by 0.05 eV (root mean square; 3% of r²SCAN's gap). With the hydroxyl, 13 r²SCAN levels differed in VASP by 0.02 eV (2% of the gap), and 11 lay on average 0.57 eV over the RPA's, HSE06's 0.36 over, DD-PBE0's 0.04 under and HISS's 0.06 over (19, 12, 1 and 2% of G₀W₀'s gap). The correction for images puts its whole charge at the H, which by a model of two point charges lowers its level by about 0.02 eV.", "lab_check": "Nothing that this method gives for defects in this film has been checked against measurements. Against six measured amorphous oxides with Sn or Mg, HSE06's gaps were on average 31% too narrow, and HISS's and DD-PBE0's 12 and 15% off (root mean squares). What follows is of the same method in oxides of In, Ga and Zn alone. We found no measured thermodynamic level or formation energy of this defect in an amorphous film, so those and their trends with composition are unchecked. r²SCAN and HSE06 make H a shallow donor in crystalline ZnO, In₂O₃ and β-Ga₂O₃, as H or muonium is observed to be, while DD-PBE0 and HISS put its (+1/−1) level 0.3 eV under β-Ga₂O₃'s conduction edge. In dense amorphous InGaZnO₄ each method makes the lowest H⁺ stabler than the lowest H⁻ up to the conduction edge, in all eight cells, and in HSE06 no neutral atom was stable at any of 58 sites, as measured carriers and muons imply. A hydroxyl beside two trapped electrons, which was searched after that check, is stabler than the cell's lowest H⁺ at the edge in one of them in DD-PBE0 and HISS, and in none in r²SCAN or HSE06. With no bar set, H⁻'s filled level there (at the 50 or so sites where it stood out from the valence band) was on average 27% shallower in HSE06 than a measured state that grows with H but may be OH's, and 3 to 6% deeper in HISS and DD-PBE0. Five of hydrogen's harmonic wavenumbers in crystalline ZnO and In₂O₃ were 5.3% from measured ones in r²SCAN (root mean square, with the stretches' anharmonicity taken out), which just misses our bar of 5%. HSE06's gap of amorphous InGaZnO₄ is 21% under measured ones, and DD-PBE0's and HISS's are 8 to 9% over.", "cell": {"name": "cell 5", "atoms": "In40 Ga10 Sn10 O95", "side_Å": 12.66, "film's_density_g/cm³": 6.61, "defects_per_cm³": "5e+20"}, "table_in_r²SCAN": {"columns": "the O and its metals; and at its lowest minimum, H's distances to that O and to the next in Å, the furthest move of an atom of the film in Å, and the energy. Energies are in eV, over the table's lowest.", "rows": ["60 In4 0.967 2.33 1.4 0.93", "61 In3 1.029 1.54 0.3 0.93", "62 In3 0.985 1.81 0.8 1.02", "63 In2Sn2 1.000 1.69 0.7 1.08", "64 In3Ga 1.044 1.40 0.5 1.69", "65 InGaSn 0.974 2.01 1.5 0.45", "66 In2Sn2 0.990 1.72 0.6 1.43", "67 Ga2Sn 0.970 2.40 1.9 0.47", "68 In2Sn 0.985 2.18 0.3 1.17", "70 In3Ga 0.973 2.15 0.9 1.01", "71 In3Sn 1.011 1.56 1.2 1.42", "72 In3 1.082 1.33 0.2 0.32", "73 In2Ga2 1.014 1.62 0.4 0.52", "74 In4 0.970 2.63 0.7 0.84", "75 In3Ga 0.979 2.01 0.6 1.25", "76 In3Ga 0.981 1.88 1.8 0.86", "77 In3 0.999 1.74 0.5 0.74", "78 In2Sn 0.995 1.77 2.0 0.50", "79 In3Sn 1.002 1.66 0.4 1.04", "81 In4 0.992 1.76 1.1 1.24", "82 In2Ga 1.030 1.51 1.0 0.34", "83 In3Ga 0.973 2.29 1.1 0.68", "84 In4 1.023 1.48 0.5 1.67", "85 InGaSn 1.022 1.56 1.2 0.93", "86 In2GaSn 0.975 2.21 0.5 1.61", "87 In3 1.001 1.64 1.1 0.99", "88 In4 0.995 1.81 0.4 1.40", "89 In4 1.005 1.77 0.8 1.35", "90 In2Ga 0.966 2.48 0.2 0.76", "92 Sn3 1.018 1.69 0.4 1.01", "93 In3Ga 1.017 1.57 0.8 1.06", "94 In3 0.998 1.72 0.5 1.21", "95 In3 0.978 2.27 0.8 0.81", "96 In4 0.973 2.12 0.6 0.96", "97 In2Ga 0.983 2.12 0.2 1.44", "98 In4 1.024 1.59 0.6 0.84", "99 In2Sn 0.978 2.14 0.3 0.65", "100 In3Ga 0.974 2.18 0.4 0.55", "101 InSn2 1.002 1.64 0.3 1.66", "102 In2Sn 0.999 1.59 1.1 0.33", "103 In3Ga 0.986 2.10 0.5 1.56", "104 In2Sn 1.020 1.57 0.8 0.81", "105 InSn2 1.036 1.46 0.5 0.65", "106 In4 1.025 1.59 0.4 1.62", "107 In3Ga 0.966 2.25 1.6 1.38", "108 InGaSn 0.972 2.17 0.7 0.67", "109 InGa2 0.977 2.27 1.2 1.23", "110 In3Ga 1.012 1.48 0.4 0.92", "111 In3Sn 0.980 1.70 0.4 2.10", "112 GaSn2 1.057 1.45 1.3 1.04", "113 In3 0.991 1.80 0.4 0.82", "114 In3Sn 0.981 1.92 0.5 1.91", "116 In2Sn 1.001 1.71 1.7 0.79", "117 In2GaSn 0.978 2.00 0.6 1.51", "118 In3 0.998 1.74 0.3 0.44", "119 In2Ga 0.990 1.73 0.9 0.56", "120 InSn2 1.027 1.61 0.5 1.07", "121 InGa2 0.969 2.21 0.4 0.99", "122 In3Sn 0.989 1.96 1.1 0.98", "123 InSn2 0.969 2.58 1.0 1.23", "124 InSn2 1.044 1.58 0.7 0.58", "125 GaSn2 0.996 1.69 1.2 0.71", "126 In2Sn 0.977 2.27 0.4 0.77", "127 In3Sn 1.048 1.49 0.4 1.09", "128 In4 1.006 1.56 0.5 1.62", "129 In2Sn 0.984 1.71 0.9 0.66", "130 In2Sn 0.989 1.72 1.3 0.70", "131 InGaSn 0.980 1.95 0.8 0.43", "132 In3Sn 0.987 1.68 1.0 0.39", "133 InGaSn 0.981 2.02 0.4 1.40", "134 In3 1.016 1.55 0.4 0.42", "135 InGaSn 1.002 1.72 1.2 0.48", "136 In2Ga 0.980 1.97 1.0 0.43", "137 InSn2 0.978 2.13 0.4 1.14", "138 In4 0.983 1.89 0.8 1.01", "139 In2Ga2 0.976 1.80 1.0 0.41", "140 In2Ga 0.975 1.96 0.4 0.00", "141 In2Sn 1.000 1.72 0.2 0.60", "142 In3Ga 0.988 1.85 1.6 1.22", "143 In2GaSn 1.023 1.55 0.4 2.02", "144 In3Ga 0.982 1.82 1.0 1.08", "145 In3 0.982 1.89 1.8 0.80", "146 In2Sn 1.001 1.70 0.3 0.90", "147 In3 0.982 1.90 0.4 0.44", "148 In2Sn 1.000 1.70 0.3 0.74", "149 In2Sn 0.973 2.12 0.6 1.48", "150 In4 0.991 1.80 0.6 0.77", "151 In2Ga2 1.018 1.52 1.8 0.39", "152 In3Sn 1.012 1.67 1.0 0.95", "154 In2Sn2 1.011 1.63 0.3 1.72"], "mean_eV": 0.96, "standard_deviation_eV": 0.43, "mean_by_metals_eV": {"In2Ga2": "0.44 at 3 sites", "In2Ga": "0.59 at 6 sites", "InGaSn": "0.73 at 6 sites", "In3": "0.75 at 12 sites", "In2Sn": "0.78 at 13 sites", "InSn2": "1.05 at 6 sites", "In3Ga": "1.10 at 12 sites", "In4": "1.19 at 12 sites", "In3Sn": "1.24 at 8 sites", "In2Sn2": "1.41 at 3 sites", "In2GaSn": "1.71 at 3 sites"}}, "O_on_which_no_minimum_was_kept": {"InGa2": 2, "In3": 1, "In2Sn2": 1, "In2Sn": 1}, "cell's_gap_eV": {"r²SCAN": 1.15, "HSE06": 2.18, "DD-PBE0": 2.91, "HISS": 3.16, "HSE06, relaxed": 2.27}, "lowest_at_charge_+1": [{"site": "O 140 (In2Ga)", "its_metals_in_the_perfect_film_(and_how_many_O_each_has)": "Ga at 1.82 Å (4 O), In at 2.07 Å (6 O), In at 2.44 Å (5 O)", "hydrogen_is": "a hydroxyl", "hydrogen": [{"nearest_O_Å": 0.974, "next_O_Å": 1.98, "between_those_O_Å": 2.77, "nearest_O's_metals": "Ga at 1.88 Å (4 O), In at 2.15 Å (6 O)", "Bader_charge_e": 0.62}], "H's_wavenumbers_cm⁻¹": [3570, 1065, 555], "film's_change": {"furthest_move": "O by 0.43 Å", "bonds_broken": "1 In–O"}, "atoms_within_3.5_Å_xyz": "H 0.00 0.00 0.00; O -0.38 -0.81 -0.38; O 1.36 1.33 -0.53; Ga -2.26 -0.82 -0.41; O -0.29 1.69 1.82; O -0.28 -0.84 2.50; In 1.17 -2.12 -1.09; O -2.68 0.58 0.66; In 0.83 1.24 -2.58; O 2.40 -0.07 1.84; In 0.48 3.02 0.41; O 0.61 -0.84 -3.01; Sn -1.91 0.46 2.54; Sn 3.16 0.72 0.10; O -1.21 1.51 -2.65; O 2.99 -1.06 -0.93; Sn 1.02 0.78 3.07; Ga 0.13 -2.61 2.32", "formation_energy_eV": {"r²SCAN": -1.76, "HSE06": -1.62, "DD-PBE0": -1.31, "HISS": -1.28, "HSE06, relaxed": -1.59}}], "lowest_H⁻_at_charge_−1,_from_158_starts": [{"hydrogen_is": "H on metal", "hydrogen": [{"nearest_O_Å": 2.542, "its_metals": "Ga at 1.83 Å (4 O), In at 1.87 Å (5 O)", "Bader_charge_e": -0.46}], "H's_wavenumbers_cm⁻¹": [1424, 962, 642], "film's_change": {"furthest_move": "O by 1.13 Å", "move_over_0.5_Å": "7 O, 2 In and 2 Ga", "bonds_broken": "7 In–O and 3 Ga–O", "bonds_made": "5 In–O"}, "atoms_within_3.5_Å_xyz": "H 0.00 0.00 0.00; Ga -1.49 -0.95 -0.48; In 0.43 1.72 0.61; O 1.46 -1.06 1.79; O -2.38 0.63 -0.65; O -0.65 -1.47 -2.02; O -1.06 -2.37 0.78; O 2.44 -1.02 -0.93; O -0.18 2.38 -1.50; O -1.37 1.87 1.74; In 1.28 -0.81 -2.60; Ga -1.78 1.56 -2.12; O 2.58 1.89 0.54; In -0.16 -1.71 2.82; O 1.20 1.68 2.71", "formation_energy_eV": {"r²SCAN": 1.51, "HSE06": 1.3, "DD-PBE0": 0.98, "HISS": 0.75, "HSE06, relaxed": 1.26}}, {"hydrogen_is": "H on metal", "hydrogen": [{"nearest_O_Å": 2.584, "its_metals": "In at 1.78 Å (5 O), In at 2.41 Å (5 O)", "Bader_charge_e": -0.41}], "H's_wavenumbers_cm⁻¹": [1550, 756, 582], "film's_change": {"furthest_move": "O by 1.30 Å", "move_over_0.5_Å": "5 O and 1 In", "bonds_broken": "4 In–O and 2 Ga–O", "bonds_made": "5 In–O"}, "atoms_within_3.5_Å_xyz": "H 0.00 0.00 0.00; In 0.01 1.45 1.03; In 0.79 -1.01 -2.04; O 2.14 -1.35 -0.52; O -0.64 2.26 -1.12; Ga -2.23 -1.33 -0.28; O 0.93 -1.22 2.18; O -1.20 -1.69 -1.71; O -2.66 0.40 -0.18; O 2.24 1.66 1.08; O 2.19 0.68 -2.04; Ga -2.19 1.36 -1.69; O -1.67 -2.59 1.01; O -1.80 1.66 2.15; In 3.33 0.45 -0.23; O -0.08 0.41 -3.41; Sn 2.20 -2.42 1.15", "formation_energy_eV": {"r²SCAN": 1.53, "HSE06": 1.28, "DD-PBE0": 0.95, "HISS": 0.67, "HSE06, relaxed": 1.23}}], "level_(+1/−1)_with_H⁻_alone_at_−1,_from_the_conduction_edge_eV": {"r²SCAN": 1.63, "HSE06": 1.45, "DD-PBE0": 1.13, "HISS": 0.98, "HSE06, relaxed": 1.41}, "methods_agree_on_its_sign": true, "lowest_hydroxyls_beside_two_trapped_electrons_at_charge_−1,_from_349_starts": [{"hydrogen_is": "a hydroxyl", "hydrogen": [{"nearest_O_Å": 0.976, "next_O_Å": 1.87, "between_those_O_Å": 2.78, "nearest_O's_metals": "Sn at 2.15 Å (7 O), In at 2.21 Å (6 O)", "Bader_charge_e": 0.6}], "trapped_electrons": {"of_the_highest_filled_level": "Sn with 3 O has 36% (and gains 1.00 e)"}, "H's_wavenumbers_cm⁻¹": [3506, 937, 776], "film's_change": {"furthest_move": "O by 2.04 Å", "move_over_0.5_Å": "10 O and 2 Ga", "bonds_broken": "4 In–O and 2 Sn–O", "bonds_made": "3 In–O, 2 Ga–O and 1 Sn–O"}, "atoms_within_3.5_Å_xyz": "H 0.00 0.00 0.00; O 0.74 -0.51 -0.38; O -1.36 0.32 1.24; O -2.01 0.30 -1.39; Sn 1.31 0.22 -2.32; In 2.52 -0.16 0.89; Ga -0.58 -1.00 2.44; In -2.47 -1.19 0.06; O 0.20 1.93 -2.11; In -1.77 2.19 -0.72; O 0.74 2.60 1.16; O 1.21 -0.43 2.67; O 2.61 1.25 -0.66; O -1.24 -2.36 1.34; O -0.03 -1.31 -2.95; Sn 0.12 -3.05 -1.63; In 1.46 3.07 -0.78", "formation_energy_eV": {"r²SCAN": 0.78, "HSE06": 0.68, "DD-PBE0": 0.37, "HISS": 0.61, "HSE06, relaxed": 0.62}, "notes": ["Here, in r²SCAN, the highest filled level lies over the conduction edge or within 0.3 eV of it, so in a larger cell the band may take its electrons.", "The film doesn't go back once this form is undone, but in r²SCAN stays 1.18 eV over where it began, which could hide a gain of its own."]}, {"hydrogen_is": "a hydroxyl", "hydrogen": [{"nearest_O_Å": 1.009, "next_O_Å": 1.64, "between_those_O_Å": 2.63, "nearest_O's_metals": "Sn at 2.22 Å (5 O), In at 2.27 Å (6 O), In at 2.59 Å (7 O)", "Bader_charge_e": 0.61}], "trapped_electrons": {"of_the_highest_filled_level": "Sn with 5 O has 18% (and gains 0.70 e), Sn with 5 O has 12% (and gains 0.43 e)", "closest_of_those_metals": "Sn–Sn at 2.97 Å, against 3.56 in the perfect film"}, "H's_wavenumbers_cm⁻¹": [2836, 1122, 1049], "film's_change": {"furthest_move": "O by 2.00 Å", "move_over_0.5_Å": "2 O and 1 In", "bonds_broken": "2 In–O and 2 Sn–O", "bonds_made": "1 In–O"}, "atoms_within_3.5_Å_xyz": "H 0.00 0.00 0.00; O -0.51 -0.65 0.58; O 0.89 0.79 -1.13; In 1.63 -2.07 0.22; In -2.35 1.10 -0.77; O -1.88 -0.55 -1.90; In -1.43 -2.28 -0.72; O 0.61 -2.18 -1.71; O -0.84 2.71 -0.44; Sn -1.41 -0.06 2.52; O -2.42 1.28 1.27; O 0.24 1.21 2.77; In 0.82 -0.34 -2.91; O 2.99 -0.40 0.43; In 0.40 2.84 1.30; Ga 0.22 2.46 -1.99; O 1.47 -1.66 2.33; In 2.93 1.48 -0.76; In 2.37 0.31 2.49; O 2.43 2.08 1.30; O -0.26 -3.40 0.77", "formation_energy_eV": {"r²SCAN": 0.79, "HSE06": 0.67, "DD-PBE0": 0.35, "HISS": 0.44, "HSE06, relaxed": 0.64}, "notes": ["The film doesn't go back once this form is undone, but in r²SCAN stays 0.10 eV over where it began, which could hide a gain of its own."]}, {"hydrogen_is": "a hydroxyl", "hydrogen": [{"nearest_O_Å": 0.973, "next_O_Å": 2.47, "between_those_O_Å": 3.37, "nearest_O's_metals": "Sn at 2.17 Å (6 O), In at 2.19 Å (7 O)", "Bader_charge_e": 0.6}], "trapped_electrons": {"of_the_highest_filled_level": "In with 3 O has 30% (and gains 0.81 e), In with 5 O has 6% (and gains 0.14 e)", "closest_of_those_metals": "In–In at 3.00 Å, against 5.34 in the perfect film"}, "H's_wavenumbers_cm⁻¹": [3645, 878, 747], "film's_change": {"furthest_move": "In by 2.20 Å", "move_over_0.5_Å": "1 In", "bonds_broken": "2 In–O"}, "atoms_within_3.5_Å_xyz": "H 0.00 0.00 0.00; O 0.11 0.65 -0.71; O 0.83 -1.47 1.80; O -0.88 1.54 1.76; O 0.40 -2.35 -1.02; O -2.09 -1.29 0.92; Sn 2.14 1.41 -0.55; In 0.47 -0.28 -2.66; O 2.66 -0.52 -0.71; O 2.27 1.04 1.49; In -0.35 -2.91 0.90; In -2.82 0.66 1.10; Sn 2.72 -1.01 1.24; Sn -0.84 3.05 0.48; O 1.17 3.13 -0.22", "formation_energy_eV": {"r²SCAN": 1.1, "HSE06": 1.02, "DD-PBE0": 0.73, "HISS": 0.92, "HSE06, relaxed": 0.96}, "notes": ["Here, in r²SCAN and HSE06, the highest filled level lies over the conduction edge or within 0.3 eV of it, so in a larger cell the band may take its electrons.", "The film doesn't go back once this form is undone, but in r²SCAN stays 1.71 eV over where it began, which could hide a gain of its own."]}], "that_level_with_the_lower_of_H⁻_and_a_hydroxyl_beside_two_trapped_electrons_eV": {"r²SCAN": 1.27, "HSE06": 1.14, "DD-PBE0": 0.83, "HISS": 0.86, "HSE06, relaxed": 1.1}, "methods_agree_on_that_one's_sign": true, "note_on_it": "In r²SCAN it rests on a shallow trap, whose electrons the band may take in a larger cell.", "notes": ["The defect was undone at 40 minima of charge +1, and gains of up to 0.44 eV were added back at 18 of all 323.", "The search for hydroxyls at −1 passed over 1 of its lowest traps."], "run_times": ["rough r²SCAN relaxations of a search, in our DFT code, 169 runs (155 to 156 atoms): 56 to 3,300 s each on 4 vCPUs (AMD EPYC, Intel Xeon).", "r²SCAN single points at the search's sites, with the search for lower states, in our DFT code, 4 runs (156 atoms): 77 to 134 s each on one H100.", "r²SCAN relaxation and single point, in our DFT code, 10 runs (155 to 156 atoms): 134 to 612 s each on 8 vCPUs (AMD EPYC, Intel Xeon).", "single points in HSE06, DD-PBE0, HISS, with the search for lower states, in our DFT code, 20 runs (155 to 156 atoms): 38 to 72 s each on one H100.", "HSE06 relaxation and single point, in our DFT code, 7 runs (155 to 156 atoms): 22 to 36 s each on one H100.", "single points in r²SCAN, HSE06, DD-PBE0, HISS, with the search for lower states, in our DFT code (155 atoms): 115 s on one H100.", "single points in HSE06, with the search for lower states, in our DFT code (155 atoms): 51 s on one H100.", "the whole cell's rough r²SCAN force constants, by finite differences, in our DFT code, 14 runs (156 atoms): 128 to 206 s each on one H100.", "r²SCAN saddle search and single point, in our DFT code, 13 runs (156 atoms): 182 to 621 s each on 8 vCPUs (AMD EPYC, Intel Xeon).", "HSE06 saddle search and single point, in our DFT code, 13 runs (156 atoms): 28 to 58 s each on one H100.", "the molecule H₂ in each method, in our DFT code (2 atoms): 42 s on one H200.", "r²SCAN force constants by finite differences, in our DFT code, 6 runs (156 atoms): 299 to 1,001 s each on 8 vCPUs (AMD EPYC, Intel Xeon)."]}